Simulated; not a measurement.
{"formula": "Ag2HgGeTe3S", "space_group": "Cm", "property": "Seebeck coefficient against doping and temperature", "of": {"carriers": "electrons"}, "method": {"name": "Boltzmann equation at a constant relaxation time, on HSE06's bands with spin–orbit coupling, as our own script fitted them to its levels and r²SCAN's", "program": "The DFT code and BoltzTraP2 26.3.1", "known_error": "In our tests on 16 doped crystals with gaps under 1 eV in r²SCAN, it missed 66 measured coefficients by 20 μV/K in the median, and nine in ten by under 70."}, "notes": ["BoltzTraP2 interpolated the bands from 366 k-points that symmetry leaves distinct, and misses further points near the edges by about 2 meV.", "The undoped values hang on the gap, and the coefficient above all on the assumption that electrons and holes have the same relaxation time. At 300 and 600 K they hold only for a perfect crystal, since a real one's defects can outnumber so few carriers. At 300 K the coefficient can be tens of μV/K off, since the sums count no state over 18 kT from the Fermi level.", "Each mass is that of one parabolic band with as many electrons and the same conductivity or Seebeck coefficient. Those are of the electrons alone, and count the undoped crystal's own among them.", "The values without an axis are for grains of all orientations side by side. In so low a symmetry the axes are the conductivity's principal ones, which are found anew at each doping and temperature.", "While one sign of carrier conducts, the coefficient depends on how the relaxation time changes with energy, and not on its length. The second set of values has scattering in proportion to the density of states, which in doped crystals missed measurements by more, nearly always falling short, and sometimes had the wrong sign.", "Doping only moves the Fermi level in the static crystal's bands, which is crude at 10²¹ per cm³. Phonon drag and polarons are left out, and whether the crystal can be so doped or so heated isn't calculated.", "The remaining notes are on the crystal's structure and ground state.", "r²SCAN+rVV10 puts Cu's and Ag's filled d levels too high, so such a compound's gap is typically 0.6 to 1.1 eV too narrow, and can close."], "caution": "Some of these results are doubtful; see the notes after them.", "structure": {"cell": {"a": 8.753, "b": 8.765, "c": 7.413, "beta": 125.43}, "sites": [["Ag", "4b", 0, 0.217, 0], ["Hg", "2a", 0.4256, 0, 0.5103], ["Ge", "2a", 0.9636, 0, 0.5453], ["Te", "2a", 0.3332, 0, 0.8138], ["Te", "4b", 0.3771, 0.2689, 0.2792], ["S", "2a", 0.8436, 0, 0.7389]], "relaxed_in": "r²SCAN+rVV10", "starting_structure": "a calculated one from the Open Quantum Materials Database"}, "values": {"net_doping_per_cm3": [1e+18, 1e+19, 1e+20, 1e+21], "seebeck_coefficient_microvolt_per_K": {"300 K": [-262, -121, -66, null], "600 K": [-403, -231, -124, null], "900 K": [-399, -316, -172, null]}, "seebeck_coefficient_with_scattering_by_density_of_states_microvolt_per_K": {"300 K": [-192, -38, -3, null], "600 K": [-287, -110, -21, null], "900 K": [-326, -176, -49, null]}, "seebeck_coefficient_by_axis_microvolt_per_K": {"best conducting": {"300 K": [-265, -117, -70, null], "600 K": [-402, -229, -130, null], "900 K": [-401, -321, -180, null]}, "second": {"300 K": [-254, -117, -69, null], "600 K": [-397, -228, -130, null], "900 K": [-420, -320, -177, null]}, "third": {"300 K": [-269, -138, -53, null], "600 K": [-416, -237, -101, null], "900 K": [-363, -301, -144, null]}}, "conductivity_over_relaxation_time_1e18_per_ohm_m_s": {"300 K": [0.17, 1.6, 11, null], "600 K": [0.15, 1.4, 11, null], "900 K": [0.16, 1.2, 10, null]}, "conductivity_over_relaxation_time_by_axis_1e18_per_ohm_m_s": {"best conducting": {"300 K": [0.23, 2.2, 15, null], "600 K": [0.2, 1.8, 14, null], "900 K": [0.22, 1.6, 14, null]}, "second": {"300 K": [0.18, 1.5, 11, null], "600 K": [0.14, 1.3, 11, null], "900 K": [0.16, 1.1, 10, null]}, "third": {"300 K": [0.1, 1.0, 7.8, null], "600 K": [0.096, 0.94, 7.0, null], "900 K": [0.11, 0.79, 6.1, null]}}, "undoped_seebeck_coefficient_microvolt_per_K": {"300 K": -357, "600 K": -269, "900 K": -219}, "undoped_seebeck_coefficient_with_scattering_by_density_of_states_microvolt_per_K": {"300 K": -809, "600 K": -466, "900 K": -327}, "undoped_seebeck_coefficient_by_axis_microvolt_per_K": {"best conducting": {"300 K": -290, "600 K": -245, "900 K": -220}, "second": {"300 K": -341, "600 K": -267, "900 K": -250}, "third": {"300 K": -546, "600 K": -319, "900 K": -178}}, "undoped_conductivity_over_relaxation_time_1e18_per_ohm_m_s": {"300 K": 4e-06, "600 K": 0.0057, "900 K": 0.095}, "undoped_conductivity_over_relaxation_time_by_axis_1e18_per_ohm_m_s": {"best conducting": {"300 K": 5.7e-06, "600 K": 0.0079, "900 K": 0.13}, "second": {"300 K": 4.1e-06, "600 K": 0.0054, "900 K": 0.086}, "third": {"300 K": 2.4e-06, "600 K": 0.0038, "900 K": 0.068}}, "undoped_carriers_of_each_sign_per_cm3": {"300 K": 16000000000000.0, "600 K": 2.8e+16, "900 K": 5.7e+17}, "fermi_level_above_the_conduction_band_bottom_eV": {"300 K": [0.0, 0.09, 0.27, null], "600 K": [-0.09, 0.05, 0.24, null], "900 K": [-0.19, -0.03, 0.2, null]}, "conductivity_mass_in_electron_masses": {"300 K": [0.17, 0.18, 0.25, null], "600 K": [0.19, 0.21, 0.26, null], "900 K": [0.23, 0.24, 0.28, null]}, "seebeck_mass_in_electron_masses": {"300 K": [0.16, 0.21, 0.49, null], "600 K": [0.25, 0.29, 0.51, null], "900 K": [0.37, 0.39, 0.54, null]}, "highest_power_factor_over_relaxation_time_1e10_W_per_m_K2_s": {"300 K": 5.9, "600 K": 20, "900 K": 35}, "doping_at_that_power_factor_per_cm3": {"300 K": 3e+20, "600 K": 3e+20, "900 K": 3e+20}, "seebeck_coefficient_at_that_power_factor_microvolt_per_K": {"300 K": -44, "600 K": -88, "900 K": -119}, "with_a_coefficient_of_at_least_100_microvolt_per_K": {"highest_power_factor_over_relaxation_time_1e10_W_per_m_K2_s": {"300 K": 2.7, "600 K": 19}, "doping_at_that_power_factor_per_cm3": {"300 K": 2e+19, "600 K": 2e+20}, "seebeck_coefficient_at_that_power_factor_microvolt_per_K": {"300 K": -101, "600 K": -101}}, "gap_of_these_bands_eV": 0.62}, "ground_state": {"method": "r²SCAN+rVV10", "program": "dft", "energy_above_hull_meV_per_atom": 37, "magnetic_order": "none"}, "notes_on_the_results": {"notes": ["The bands are r²SCAN's, corrected by a fit to HSE06's own levels at 50 k-points. Near the edges the fit misses a point that is left out of it by about 7 meV, on average.", "The bands have a gap of 0.62 eV, against a gap of 0.27 eV in r²SCAN with spin–orbit coupling. HSE06 was made self-consistent on a thin k-mesh, which can widen a narrow gap by about 0.05 eV.", "Within 0.3 eV of their bottom, the conduction bands have minima at a point near k = (0.03, 0, 0) (one valley, with one spin), at the zone-boundary point k = (1, 0, −0.5) (one valley, 0.11 eV higher) and at the zone-boundary point k = (0, 1, 0) (one valley, 0.23 eV higher). Here k is in the reciprocal axes of the conventional cell. Valleys with a barrier of under 15 meV between them count as one. Where the coupling parts the spins, a valley that is named for a point may lie beside it.", "The undoped crystal's own electrons and holes change the coefficient by 10 μV/K or more up to 10¹⁸ per cm³ at 900 K, and the second set's often at heavier doping and lower temperature too. Those values hang on the gap, and on giving electrons and holes the same relaxation time.", "A null Seebeck coefficient at one doping is where the Fermi level would lie over 0.5 eV beyond the gap, which wasn't calculated.", "The highest power factor is sought among the dopings of 10¹⁷ to 10²¹ per cm³ that give the coefficient the carriers' own sign, and leave the Fermi level within 0.5 eV of the gap. At 300 and 600 K its coefficient is under 100 μV/K in size, so the carriers' own conduction of heat would leave a poor thermoelectric."]}, "run_times": {"this_property": ["r²SCAN single point, 2 runs (8 atoms): 8 s (36 k-points) and 23 s (180 k-points) on 4 vCPUs (AMD EPYC).", "r²SCAN single point with band energies (8 atoms, 100 k-points, bands at 171 k-points): 14 s on 16 vCPUs (AMD EPYC).", "r²SCAN single point with band energies (8 atoms, 100 k-points, bands at 23 k-points): 23 s on 4 vCPUs (AMD EPYC).", "r²SCAN+SOC single point with band energies, 9 runs (8 atoms, 75 k-points): from 18 s (bands at 7 k-points) to 72 s (bands at 93 k-points) on 16 vCPUs (AMD EPYC), summing to 5.8 min.", "Gaussian-process model of a hybrid's correction to the bands, 4 runs: 2 s each on 4 vCPUs (Intel Xeon), summing to 8 s.", "HSE06+SOC single point with band energies, 3 runs (8 atoms, 16 k-points, light settings): from 4.2 min (bands at 12 k-points) to 5.1 min (bands at 18 k-points) on 16 vCPUs (AMD EPYC), summing to 14 min.", "BoltzTraP2, band interpolation and Boltzmann transport (8 atoms, 10 bands, 366 irreducible k-points): 20 s on 4 vCPUs (Intel Xeon).", "BoltzTraP2, band interpolation and search for valleys (8 atoms, 10 bands, 366 irreducible k-points): 18 s on 4 vCPUs (Intel Xeon).", "Together these used 5.3 vCPU-hours."]}}